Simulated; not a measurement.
{"formula": "ZrSn2O6", "space_group": "P-31m", "property": "orbital make-up of the electronic states", "method": {"name": "r²SCAN, with Löwdin's projections of the states", "program": "our DFT code", "known_error": "In our tests on 61 crystals, our DFT code and VASP agreed within 0.05 eV on a centre and 1 point on a share nine times in ten, but another choice of orbitals often changes a share by 10 to 60% of itself, and typically moves a centre by 0.1 eV, or by 0.3 for an early metal's d and 0.7 for a metal's p."}, "notes": ["Our DFT code projects the states on free atoms' orbitals, made orthogonal by Löwdin's method, and our own script averages over energy, so counts and shares are approximate.", "A shell's centre is the mean energy of the middle 80% of its filled states, over all its element's atoms, and its marks are the means around their 10% and 90% points. Its count includes its share of the bonds, so a formally empty shell has one too.", "What a shell has below the lowest energy that is counted, as in the 2s bands of N, O and F, is left out, so its count can be short.", "Energies are from the valence-band top, and states are counted down to −12 eV, or −17 for Sn 5s. A shell may have gaps between its marks, so its centre is a mean and needn't be a level. Weight in a distant band can pull a mark far out, and the centre too.", "The shares of the highest filled and the lowest empty state are means over any states that are degenerate with them. Those within 0.3 eV can differ, since a flatter band nearby can outweigh that state.", "These states are calculated without spin–orbit coupling, which would split Sn 5p.", "The remaining notes are on the crystal's structure and ground state.", "The gap in r²SCAN is typically 20 to 30% too narrow, by our tests."], "caution": "Some of these results are doubtful; see the notes after them.", "structure": {"cell": {"a": 5.266, "c": 4.579}, "sites": [["Zr", "1a", 0, 0, 0], ["Sn", "2d", "1/3", "2/3", 0.5], ["O", "6k", 0.3358, 0, 0.2594]], "relaxed_in": "r²SCAN", "starting_structure": "a calculated one from the Alexandria database"}, "values": {"filled_shells": {"Zr 4d": {"electrons_per_atom": 1.6, "centre_eV": -2.94, "lower_mark_eV": -5.4, "upper_mark_eV": -0.9}, "Sn 5s": {"electrons_per_atom": 0.6, "centre_eV": -6.17, "lower_mark_eV": -6.5, "upper_mark_eV": -4.9}, "Sn 5p": {"electrons_per_atom": 0.9, "centre_eV": -3.64, "lower_mark_eV": -4.7, "upper_mark_eV": -1.9}, "O 2p": {"electrons_per_atom": 5.0, "centre_eV": -2.08, "lower_mark_eV": -5.0, "upper_mark_eV": -0.4}}, "shares_within_0.3_eV_of_the_valence_band_top_percent": {"O 2p": 96, "Zr 4d": 2, "the rest": 1}, "shares_within_0.3_eV_of_the_conduction_band_bottom_percent": {"Sn 5s": 36, "O 2p": 20, "Zr 4d": 3, "Sn 5p": 1, "the rest": 41}, "shares_of_the_highest_filled_state_percent": {"O 2p": 98, "Sn 5p": 1, "the rest": 1}, "shares_of_the_lowest_empty_state_percent": {"Sn 5s": 36, "O 2p": 17, "Zr 4d": 2, "the rest": 45}}, "ground_state": {"method": "r²SCAN", "program": "our DFT code", "energy_above_hull_meV_per_atom": 99, "magnetic_order": "none"}, "notes_on_the_results": {"notes": ["The rest of the states lies in shells that aren't named, such as most elements' outer s, or in no orbital, as between the atoms. At the conduction-band bottom it is so large that the named shells are a poor description. Most metals' empty p shells aren't projected on, so their neighbours' counts and shares take in part of that weight."]}, "run_times": {"this_property": ["Our DFT code, r²SCAN single point with density of states (9 atoms, 6×6×6 k-mesh, 12×12×12 k-mesh for the density of states): 6 s on 16 vCPUs (AMD EPYC)."]}}